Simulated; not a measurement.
{"subject": "Diffusion of one W adatom on two layers of pseudomorphic Ru on Cu(111)", "series": ["Adatoms on two layers of pseudomorphic Ru on Cu(111), in which the adatom changes", "W adatoms on Cu(111), with a pseudomorphic cap beneath them, in which the cap changes"], "method": {"PBEsol": "Plane-wave PAW in the DFT code, with a cutoff of 420 eV (the middle of a smooth one), 3 × 3 k-points centred on Γ, Gaussian smearing of 0.15 eV extrapolated to zero, and a dipole correction. Spin is collinear, with a free moment. Each site and saddle is converged to 0.03 eV/Å on DFT's own forces, and each saddle's DFT curvature along its path is negative or nearly zero, unless a doubt says otherwise. Forces had an SCF tolerance of 1e-6 eV an atom, which is looser than the default. Each energy had the default, and the program's search for lower electronic states. In a magnetic slab that search keeps the order of the slab's moments.", "r²SCAN+rVV10": "Converged in the same way at its own lattice constant (-0.1%), with a cutoff of 450 eV. Its points began at PBEsol's, and it had no search of its own for other sites or paths.", "RPBE": "Converged in the same way at its own lattice constant (+3.1%), with a cutoff of 420 eV. Its points began at PBEsol's, and it had no search of its own for other sites or paths.", "search": "The learned potential PET-MAD-S v1.6.0 and then PET-OMAD-S v1.0.0, corrected to this case's 49 PBEsol points, proposed the structures. From 10 unlike places it found 15 sites and traced 12 paths between sites, and 6 exchanges with one surface atom, of which DFT followed the lowest if it came within about 0.6 eV of the hops. Every energy here is DFT's, but which sites a saddle joins, and the stability of each point in other directions, rest on that corrected potential. An exchange that DFT didn't follow can still end far below the adatom's lowest site.", "left_out": "The energies have no zero-point or thermal part, and no spin–orbit coupling. The cell is neutral, and the surface has no defects but those named."}, "known_errors": ["No measurement on a strained, capped, alloyed or partly covered metal was compared. Against 87 measured barriers on flat faces, mostly of metals, r²SCAN+rVV10's median error is 26% (0.08 eV), more often too high than too low, which misses our mark of 20%. Between cases that share an adatom or a substrate and differ by over 0.1 eV, it has the right order in 169 of 186 pairs, with a mean error of 47% of the mean difference. The measurements have errors too, and those of different laboratories sometimes differ severalfold. On the 67 that all three have, the median errors are 25% in r²SCAN+rVV10, 26% in PBEsol and 19% in RPBE.", "Against 26 measured adsorption energies of metal atoms, nearly all on metals, r²SCAN+rVV10's median error is 26% (0.53 eV; always guessing the measured median gives 15%), and it binds too strongly in 21. That misses our mark of 10%.", "A harder search from other starts, begun on another potential, was made for 24 random cases of this sort. It changed none of 31 barriers by over 0.03 eV, and 2 more had a value in only one of the searches. Rearranged structures are only met by chance, and it met one over 0.1 eV below the usual search's lowest in 1 of those cases. In one its lowest site was 1.6 eV (20%) higher.", "In 15 random cases on flat metals, two more layers with a finer k-mesh and more vacuum changed barriers by a mean of 0.01 eV (2% of their mean size) and at most 0.03 eV, and adsorption energies by a mean of 0.04 eV (1% or less of their mean size) and at most 0.14 eV. In 1 case the larger cell gave no barrier. In one more the two cells' lowest sites were unlike structures, 2.8 eV apart.", "In 11 random cases on flat metals, a wider cell changed barriers by a mean of 0.01 eV (3% of their mean size) and at most 0.07 eV, and adsorption energies by a mean of 0.04 eV (1% of their mean size) and at most 0.11 eV. In one more the two cells' lowest sites were unlike structures, 1.1 eV apart."], "meanings": "An adsorption energy is from the clean slab and the free atom, and is negative where the atom binds. A barrier for hopping is the highest saddle on the lowest route that was found from the adatom's lowest site to a copy of it, less that site's energy. A structure counts as rearranged, and not as a site, if an atom of the slab has left its place, or if the adatom lies over 2 Å below where it would touch the slab from above (by covalent radii).", "doubts": ["Some of these results are doubtful; see the notes after them."], "energies_eV": {"adsorption energy": {"PBEsol": -7.317, "r²SCAN+rVV10": -6.486, "RPBE": -5.829}}, "not_found": ["The barrier for hopping in the easiest direction isn't given in PBEsol, r²SCAN+rVV10 and RPBE, as PBEsol's lowest route is at its top mostly a shift of the whole reconstructed layer, and not a move of the adatom. That route's top lies 0.72, 0.52 and 1.10 eV above the site."], "agreement_between_methods": ["The adsorption energy spans 1.488 eV among these 3 methods, or 23% of their mean size.", "They agree on the sign of each energy that more than one of them gives."], "sites_and_saddles_in_PBEsol": {"lowest site": {"nearest_neighbours_A": "2 Ru at 2.42, 2 Ru at 2.47", "height_over_the_clean_slab's_outermost_atom_A": 1.81, "most_displaced_atom_of_the_slab": "Ru, by 1.00 Å, with its neighbours 1 W at 2.47, 2 Ru at 2.53, 2 Ru at 2.57, 2 Ru at 2.63, 2 Ru at 2.67 Å", "adatom's_Bader_charge_e": 0.52, "adatom's_Hirshfeld_moment_muB": 0.0, "change_in_the_work_function_eV": -0.57, "atoms_around_the_adatom_A": "W 0.00 0.00 0.00; Ru -0.33 1.30 -2.02; Ru 0.96 -0.94 -2.02; Ru 1.99 1.15 -0.92; Ru -1.64 -0.95 -1.59; Ru 0.76 3.35 -0.94; Ru 3.28 -1.02 -0.94; Ru -2.96 1.20 -1.79; Ru -0.44 -3.16 -1.79"}, "saddle of the hop, whose barrier isn't given": {"energy_over_the_lowest_site_eV": 0.718, "nearest_neighbours_A": "1 Ru at 2.39, 1 Ru at 2.43, 1 Ru at 2.44, 1 Ru at 2.52", "height_over_the_clean_slab's_outermost_atom_A": 1.87, "most_displaced_atom_of_the_slab": "Ru, by 1.28 Å, with its neighbours 1 Ru at 2.51, 2 Ru at 2.55, 1 Ru at 2.56, 1 Ru at 2.62, 1 Ru at 2.64, 1 Ru at 2.69 Å", "adatom's_Bader_charge_e": 0.51, "adatom's_Hirshfeld_moment_muB": 0.0, "adatom's_rough_share_of_the_motion_along_the_path": 0.2, "atoms_around_the_adatom_A": "W 0.00 0.00 0.00; Ru -0.84 0.05 -2.24; Ru 0.43 -2.08 -1.17; Ru 1.72 0.03 -1.73; Ru 0.41 2.17 -1.21; Ru -2.05 -1.94 -1.02; Ru 2.92 -1.93 -0.64; Ru -1.99 2.39 -2.00; Ru -3.35 0.02 -2.04; Ru 2.92 2.28 -1.70"}, "other site 1": {"energy_over_the_lowest_site_eV": 0.0, "nearest_neighbours_A": "2 Ru at 2.42, 2 Ru at 2.47", "height_over_the_clean_slab's_outermost_atom_A": 1.81, "most_displaced_atom_of_the_slab": "Ru, by 0.99 Å, with its neighbours 1 Ru at 2.51, 1 Ru at 2.53, 1 Ru at 2.56, 2 Ru at 2.58, 1 Ru at 2.59, 1 Ru at 2.64, 1 Ru at 2.65 Å", "adatom's_Bader_charge_e": 0.52, "adatom's_Hirshfeld_moment_muB": 0.0, "change_in_the_work_function_eV": -0.57, "atoms_around_the_adatom_A": "W 0.00 0.00 0.00; Ru -0.34 1.30 -2.02; Ru 0.96 -0.94 -2.02; Ru 1.99 1.15 -0.92; Ru -1.64 -0.95 -1.59; Ru 0.76 3.35 -0.94; Ru 3.28 -1.02 -0.94; Ru -2.96 1.20 -1.79; Ru -0.44 -3.16 -1.79"}, "other site 2": {"energy_over_the_lowest_site_eV": 0.206, "nearest_neighbours_A": "1 Ru at 2.33, 2 Ru at 2.39", "height_over_the_clean_slab's_outermost_atom_A": 1.96, "most_displaced_atom_of_the_slab": "Ru, by 1.02 Å, with its neighbours 1 W at 2.39, 1 Ru at 2.49, 1 Ru at 2.55, 1 Ru at 2.57, 2 Ru at 2.64, 2 Ru at 2.66 Å", "adatom's_Bader_charge_e": 0.48, "adatom's_Hirshfeld_moment_muB": 0.0, "atoms_around_the_adatom_A": "W 0.00 0.00 0.00; Ru -0.15 -0.08 -2.32; Ru 0.86 1.98 -1.03; Ru 2.15 -0.25 -1.03; Ru -1.42 2.10 -2.14; Ru 1.10 -2.28 -2.14; Ru -1.49 -2.31 -1.91; Ru -2.75 -0.14 -1.91; Ru 1.93 1.11 -3.46"}, "other site 3": {"energy_over_the_lowest_site_eV": 0.486, "nearest_neighbours_A": "1 Ru at 2.34, 1 Ru at 2.55, 1 Ru at 2.56, 2 Ru at 2.65", "height_over_the_clean_slab's_outermost_atom_A": 1.67, "most_displaced_atom_of_the_slab": "Ru, by 1.37 Å, with its neighbours 1 Ru at 2.48, 2 Ru at 2.54, 2 Ru at 2.58, 2 Ru at 2.62 Å", "adatom's_Bader_charge_e": 0.57, "adatom's_Hirshfeld_moment_muB": 0.0, "atoms_around_the_adatom_A": "W 0.00 0.00 0.00; Ru 0.84 -0.48 -2.13; Ru -0.48 1.80 -1.74; Ru -1.80 -0.48 -1.75; Ru -0.47 -2.45 -0.87; Ru 1.89 1.64 -0.87; Ru 2.02 -2.55 -1.08; Ru 3.22 -0.47 -1.08; Ru -3.06 1.77 -1.61; Ru -3.06 -2.49 -0.59; Ru 0.63 3.90 -0.59"}}, "clean_surface": {"work_function_eV": {"PBEsol": 5.07, "r²SCAN+rVV10": 5.09, "RPBE": 4.71}, "top_layer's_d_band_centre_from_the_Fermi_level_eV": {"PBEsol": {"Ru": -1.83}}, "largest_Hirshfeld_moment_of_an_atom_muB": {"PBEsol": 0.0, "r²SCAN+rVV10": 0.29, "RPBE": 0.0}}, "free_atom": {"moment_muB": {"PBEsol": 6.0, "r²SCAN+rVV10": 6.0, "RPBE": 6.0}, "note": "Each is that method's lowest state, while the real atom has 4 unpaired electrons (by ASE's table)."}, "notes_on_the_results": {"doubts": ["At the lowest site an atom far from the adatom has moved by 0.9 Å, so its energy probably depends on the cell's size.", "At the saddle of the hop an atom far from the adatom has moved by 0.9 Å, so its energy probably depends on the cell's size.", "At the other site 1 an atom far from the adatom has moved by 0.9 Å, so its energy probably depends on the cell's size.", "At the other site 2 an atom far from the adatom has moved by 0.5 Å, so its energy probably depends on the cell's size.", "At the other site 3 an atom far from the adatom has moved by 1.0 Å, so its energy probably depends on the cell's size.", "The clean slab is magnetic in r²SCAN+rVV10 (up to 0.29 μB on an atom), but not in PBEsol and RPBE. That magnetism may be an error of the functional, which its values then carry."]}, "run_times": ["r²SCAN+rVV10 relaxation of a bulk metal in the DFT code (1 atoms): 8 s on 8 vCPUs (AMD EPYC).", "r²SCAN+rVV10 relaxation of a clean slab (80 atoms): 1,021 s on 16 vCPUs (AMD EPYC).", "PBEsol relaxation of a bulk metal in the DFT code (1 atoms): 7 s on 8 vCPUs (AMD EPYC).", "PBEsol relaxation of a clean slab, 2 runs (80 atoms): 66 to 349 s each on 16 vCPUs (AMD EPYC).", "search for sites and paths on the learned potential PET-MAD-S v1.6.0 (81 atoms): 2,699 s on 8 vCPUs (Intel Xeon).", "PBEsol single points that steer the search in the DFT code, 12 runs (81 atoms): 114 to 314 s each on 16 vCPUs (AMD EPYC, Intel Xeon).", "search for sites and paths on the learned potential PET-OMAD-S v1.0.0, corrected to the DFT points so far (81 atoms): 664 s on 16 vCPUs (Intel Xeon).", "search for sites and paths on the learned potential PET-OMAD-S v1.0.0, corrected to the DFT points so far, 4 runs (81 atoms): 655 to 1,700 s each on 8 vCPUs (AMD EPYC, Intel Xeon).", "PBEsol points that settle a minimum, and its search for lower states, in the DFT code, 4 runs (81 atoms): 498 to 2,607 s each on 16 vCPUs (AMD EPYC, Intel Xeon).", "PBEsol points that settle a saddle, and its search for lower states, in the DFT code, 2 runs (81 atoms): 1,062 to 1,646 s each on 16 vCPUs (AMD EPYC, Intel Xeon).", "PBEsol single point of a clean slab, with the search for lower states, in the DFT code (80 atoms): 402 s on 16 vCPUs (AMD EPYC).", "PBEsol states of a free atom in the DFT code (1 atoms): 13 s on 8 vCPUs (AMD EPYC).", "r²SCAN+rVV10 single point of a clean slab, with the search for lower states, in the DFT code (80 atoms): 673 s on 16 vCPUs (AMD EPYC).", "r²SCAN+rVV10 states of a free atom in the DFT code (1 atoms): 31 s on 8 vCPUs (AMD EPYC).", "r²SCAN+rVV10 points that settle a minimum, and its search for lower states, in the DFT code, 3 runs (81 atoms): 1,102 to 2,254 s each on 16 vCPUs (AMD EPYC, Intel Xeon).", "r²SCAN+rVV10 points that settle a saddle, and its search for lower states, in the DFT code (81 atoms): 2,316 s on 16 vCPUs (AMD EPYC).", "RPBE relaxation of a bulk metal in the DFT code (1 atoms): 6 s on 8 vCPUs (AMD EPYC).", "RPBE relaxation of a clean slab, 2 runs (80 atoms): 62 to 290 s each on 16 vCPUs (AMD EPYC).", "RPBE single point of a clean slab, with the search for lower states, in the DFT code (80 atoms): 439 s on 16 vCPUs (AMD EPYC).", "RPBE states of a free atom in the DFT code (1 atoms): 13 s on 8 vCPUs (AMD EPYC).", "RPBE points that settle a minimum, and its search for lower states, in the DFT code, 3 runs (81 atoms): 588 to 733 s each on 16 vCPUs (AMD EPYC, Intel Xeon).", "RPBE points that settle a saddle, and its search for lower states, in the DFT code (81 atoms): 2,115 s on 16 vCPUs (Intel Xeon).", "PBEsol relaxation of a clean slab (80 atoms): 13 s on one H100.", "PBEsol single point of a clean slab, with the search for lower states, in the DFT code (80 atoms): 20 s on one H100.", "r²SCAN+rVV10 relaxation of a clean slab (80 atoms): 22 s on one H100.", "r²SCAN+rVV10 single point of a clean slab, with the search for lower states, in the DFT code (80 atoms): 28 s on one H100.", "RPBE relaxation of a clean slab (80 atoms): 12 s on one H100.", "RPBE single point of a clean slab, with the search for lower states, in the DFT code (80 atoms): 32 s on one H100."]}